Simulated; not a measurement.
{"formula": "GaRh5S8", "space_group": "F-43m", "property": "band gap", "method": {"name": "HSE06, without phonons or spin–orbit coupling", "program": "dft", "known_error": "In our one test on a magnet of a 4d or 5d metal HSE06's gap was about 2 eV wider than the measured one, and in 44 magnetic insulators of 3d metals it missed by 0.7 eV on average."}, "notes": ["The least direct gap is taken within one spin.", "HSE06's band edges were sought on its k-mesh, at points where the ground state's bands lie at or near their edges, and where its own levels pointed to a narrower gap. So a place that symmetry doesn't fix is usually taken from those bands, and is only rough.", "An atomic sphere holds only a third to three quarters of a 4d or 5d ion's spin.", "Coordinates of k are in the reciprocal axes of the conventional cell.", "The remaining notes are on the crystal's structure and ground state.", "r²SCAN can give a metal moments that are too large, or that the real one lacks, and can choose the wrong order."], "caution": "Some of these results are doubtful; see the notes after them.", "structure": {"cell": {"a": 9.908}, "sites": [["Ga", "4a", 0, 0, 0], ["Rh", "4c", 0.25, 0.25, 0.25], ["Rh", "16e", 0.6225, 0.6225, 0.6225], ["S", "16e", 0.3854, 0.3854, 0.3854], ["S", "16e", 0.8644, 0.8644, 0.8644]], "relaxed_in": "r²SCAN", "starting_structure": "a calculated one from the Alexandria database"}, "values": {"band_gap_eV": 0.35, "gap_type": "indirect", "valence_top_at": "near k = (0.2, 0, 0)", "conduction_bottom_at": "X", "least_direct_gap_eV": 0.64, "least_direct_gap_at": "X", "sizes_of_the_largest_moments_within_atomic_spheres_μB": {"Rh": 1.04}}, "ground_state": {"method": "r²SCAN", "program": "dft", "energy_above_hull_meV_per_atom": 51, "band_gap_eV": 0.0, "magnetic_order": "ferromagnetic"}, "notes_on_the_results": {"notes": ["Both edges belong to the minority spin.", "HSE06's state is the lower of two that were found with the d or f orbitals filled differently, by 24 meV per atom.", "HSE06 can hold up moments and open a false gap in a compound of a 4d or 5d metal that is really a metal, as many ruthenates and molybdates are.", "The remaining notes are on the crystal's structure and ground state.", "A distortion to a lower symmetry strains the crystal by up to 1.2% and shifts atoms by up to 0.04 Å, which is averaged out in the structure that is given.", "The ground state leaves out spin–orbit coupling, which is strong on Rh, and can change or remove the moments, and with them the order and any gap."]}, "run_times": {"this_property": ["HSE06 single point with band energies (14 atoms, 75 k-points, bands at 11 k-points, spin-polarised): 6.5 min on 16 vCPUs (AMD EPYC).", "PBEsol+U single point (14 atoms, 16 k-points, spin-polarised): 9 s on 4 vCPUs (AMD EPYC).", "PBEsol+U search for the lowest filling of the orbitals (14 atoms, 16 k-points, spin-polarised, light settings): 2.0 min on 4 vCPUs (AMD EPYC).", "PBEsol+U single point, 3 runs (14 atoms, 16 k-points, spin-polarised): 6 to 9 s each on 4 vCPUs (AMD EPYC), summing to 23 s.", "HSE06 single point with band energies, 2 runs (14 atoms, 75 k-points, spin-polarised): 1.8 min (bands at 11 k-points) and 1.8 min (bands at 8 k-points) on 16 vCPUs (AMD EPYC).", "Together these used 2.9 vCPU-hours."]}}